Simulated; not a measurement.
{"formula": "AgBiW2O8", "space_group": "C2/m", "property": "Seebeck coefficient against doping and temperature", "of": {"carriers": "holes"}, "method": {"name": "Boltzmann equation at a constant relaxation time, on HSE06's bands with spin–orbit coupling, as our own script fitted them to its levels and r²SCAN's", "program": "The DFT code and BoltzTraP2 26.3.1", "known_error": "In our only tests with gaps over 1 eV in r²SCAN, on three oxides and TiCoSb, whose gaps reach 2.2 eV, it fell short of all 14 measured coefficients, typically by a third."}, "notes": ["BoltzTraP2 interpolated the bands from 133 k-points that symmetry leaves distinct, and misses further points near the edges by about 3 meV.", "Each mass is that of one parabolic band with as many holes and the same conductivity or Seebeck coefficient.", "The values without an axis are for grains of all orientations side by side. In so low a symmetry the axes are the conductivity's principal ones, which are found anew at each doping and temperature.", "While one sign of carrier conducts, the coefficient depends on how the relaxation time changes with energy, and not on its length. The second set of values has scattering in proportion to the density of states, which in doped crystals missed measurements by more, nearly always falling short, and sometimes had the wrong sign.", "Doping only moves the Fermi level in the static crystal's bands, which is crude at 10²¹ per cm³. Phonon drag and polarons are left out, and whether the crystal can be so doped or so heated isn't calculated.", "The remaining notes are on the crystal's structure and ground state.", "r²SCAN puts Cu's and Ag's filled d levels too high, so such a compound's gap is typically 0.8 to 1.5 eV too narrow, and can close.", "With spin–orbit coupling a gap in r²SCAN is usually too narrow, so it needn't be nearer the real one than the gap without."], "caution": "Some of these results are doubtful; see the notes after them.", "structure": {"cell": {"a": 10.181, "b": 11.058, "c": 7.271, "beta": 128.21}, "sites": [["Ag", "4i", 0.1973, 0, 0.5128], ["Bi", "4g", 0, 0.2147, 0], ["W", "4h", 0, 0.3412, 0.5], ["W", "4i", 0.2838, 0, 0.0199], ["O", "4i", 0.0596, 0, 0.8402], ["O", "4i", 0.4798, 0, 0.66], ["O", "8j", 0.0547, 0.2437, 0.3631], ["O", "8j", 0.1732, 0.3752, 0.0956], ["O", "8j", 0.2231, 0.3789, 0.7644]], "relaxed_in": "r²SCAN", "starting_structure": "a calculated one from the Materials Project"}, "values": {"net_doping_per_cm3": [1e+18, 1e+19, 1e+20, 1e+21], "seebeck_coefficient_microvolt_per_K": {"300 K": [656, 458, 265, 94], "600 K": [734, 536, 338, 147], "900 K": [778, 580, 382, 188]}, "seebeck_coefficient_with_scattering_by_density_of_states_microvolt_per_K": {"300 K": [586, 388, 198, 45], "600 K": [684, 485, 289, 110], "900 K": [742, 544, 346, 160]}, "seebeck_coefficient_by_axis_microvolt_per_K": {"best conducting": {"300 K": [642, 444, 251, 95], "600 K": [734, 536, 338, 143], "900 K": [794, 596, 399, 211]}, "second": {"300 K": [663, 465, 271, 86], "600 K": [732, 534, 337, 160], "900 K": [772, 573, 375, 179]}, "third": {"300 K": [669, 471, 278, 104], "600 K": [738, 540, 341, 134], "900 K": [762, 564, 365, 164]}}, "conductivity_over_relaxation_time_1e18_per_ohm_m_s": {"300 K": [0.008, 0.08, 0.78, 6.3], "600 K": [0.0055, 0.055, 0.54, 4.5], "900 K": [0.0041, 0.041, 0.4, 3.5]}, "conductivity_over_relaxation_time_by_axis_1e18_per_ohm_m_s": {"best conducting": {"300 K": [0.0095, 0.095, 0.91, 7.4], "600 K": [0.0062, 0.062, 0.61, 5.1], "900 K": [0.0046, 0.046, 0.45, 4.1]}, "second": {"300 K": [0.0088, 0.088, 0.87, 6.6], "600 K": [0.006, 0.059, 0.58, 4.8], "900 K": [0.0045, 0.045, 0.45, 3.9]}, "third": {"300 K": [0.0057, 0.057, 0.57, 5.1], "600 K": [0.0043, 0.043, 0.42, 3.5], "900 K": [0.0031, 0.031, 0.3, 2.6]}}, "fermi_level_below_the_valence_band_top_eV": {"300 K": [-0.13, -0.07, -0.01, 0.08], "600 K": [-0.33, -0.21, -0.09, 0.04], "900 K": [-0.55, -0.38, -0.2, 0.0]}, "conductivity_mass_in_electron_masses": {"300 K": [3.5, 3.5, 3.6, 4.4], "600 K": [5.2, 5.2, 5.3, 6.3], "900 K": [6.9, 6.9, 7.0, 8.0]}, "seebeck_mass_in_electron_masses": {"300 K": [3.5, 3.5, 3.6, 3.4], "600 K": [3.2, 3.2, 3.2, 3.0], "900 K": [3.0, 3.0, 3.0, 2.9]}, "highest_power_factor_over_relaxation_time_1e10_W_per_m_K2_s": {"300 K": 7.3, "600 K": 10, "900 K": 12}, "doping_at_that_power_factor_per_cm3": {"300 K": 4e+20, "600 K": 6e+20, "900 K": 1e+21}, "seebeck_coefficient_at_that_power_factor_microvolt_per_K": {"300 K": 157, "600 K": 187, "900 K": 188}, "gap_of_these_bands_eV": 3.36}, "ground_state": {"method": "r²SCAN", "program": "dft", "energy_above_hull_meV_per_atom": 0, "magnetic_order": "none"}, "notes_on_the_results": {"notes": ["The bands are r²SCAN's, corrected by a fit to HSE06's own levels at 50 k-points. Near the edges the fit misses a point that is left out of it by about 15 meV, on average.", "The bands have a gap of 3.36 eV, against a gap of 2.42 eV in r²SCAN with spin–orbit coupling.", "Within 0.3 eV of their top, the valence bands have maxima at the zone-boundary point k = (1, 0, −0.5) (one valley), at the zone-boundary point k = (0, 1, 0) (one valley, 0.16 eV lower) and at the zone-boundary point k = (0, 1, 0) (one valley, 0.29 eV lower). Here k is in the reciprocal axes of the conventional cell. Near the valence band's top the fit misses one of HSE06's own levels by 29 meV, so a valley there may be only the fit's, and the holes' masses and coefficients may be well off. Valleys with a barrier of under 15 meV between them count as one.", "The highest power factor is sought among the dopings of 10¹⁷ to 10²¹ per cm³ that give the coefficient the carriers' own sign, and leave the Fermi level within 0.5 eV of the gap. At 900 K it is still rising at one of those limits."]}, "run_times": {"this_property": ["r²SCAN+SOC single point with band energies, 5 runs (24 atoms, 32 k-points): from 21 s (bands at 8 k-points) to 52 s (bands at 60 k-points) on 16 vCPUs (AMD EPYC), summing to 3.2 min.", "Gaussian-process model of a hybrid's correction to the bands, 4 runs: 1 to 2 s each on 4 vCPUs (AMD EPYC), summing to 7 s.", "HSE06+SOC single point with band energies, 7 runs (24 atoms, 18 k-points, bands at 6 k-points, light settings): 82 to 99 s each on 32 vCPUs (AMD EPYC), summing to 11 min.", "BoltzTraP2, band interpolation and Boltzmann transport (24 atoms, 14 bands, 133 irreducible k-points): 4 s on 4 vCPUs (AMD EPYC).", "BoltzTraP2, band interpolation and search for valleys (24 atoms, 14 bands, 133 irreducible k-points): 2 s on 4 vCPUs (AMD EPYC).", "Together these used 6.6 vCPU-hours."]}}